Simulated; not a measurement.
{"material": "A free film of wurtzite (P6₃mc) AlN with (0001) faces, 6 layers of cations thick, in a 2×2 cell, at its crystal's own lattice, with 2 × (F⁻ added on the polarisation's positive face and H⁺ added on its negative one) in the cell", "series": ["A free film of wurtzite (P6₃mc) AlN with (0001) faces, 6 layers of cations thick, in a 2×2 cell, at its crystal's own lattice. What changes is what cancels the polarisation's bound charge.", "A free film of wurtzite (P6₃mc) AlN with (0001) faces, 6 layers of cations thick, in a 2×2 cell, at its crystal's own lattice, with n × (F⁻ added on the polarisation's positive face and H⁺ added on its negative one) in the cell. What changes is the number n.", "A free film of a compound in the phase wurtzite (P6₃mc) with (0001) faces, 6 layers of cations thick, in a 2×2 cell, at its crystal's own lattice, with 2 × (F⁻ added on the polarisation's positive face and H⁺ added on its negative one) in the cell. What changes is the compound."], "method": "Plane-wave PAW DFT in VASP 6.6.1, with static nuclei and a 600 eV cutoff, on a neutral periodic film of Al24N24F2H2 with 14 Å of vacuum and a dipole correction. It was cut from the crystal's r²SCAN+rVV10 structure (indexed on a cell of 3.102, 3.102 and 4.970 Å at 90.0°, 90.0° and 120.0°), with a face of 6.203 × 6.203 Å at 60.0°. Energies are on a 3×3 k-mesh. Levels are on a 2×2 one with Γ, which can miss a band's edge, and so are HSE06's energies, as differences from r²SCAN+rVV10's. One-shot HSE06 is HSE06's energy and levels on r²SCAN+rVV10's orbitals, without self-consistency. There is no vibrational energy, substrate or electrode. The learned potential PET-MAD, with an electrostatic term of ours, relaxed 798 arrangements of a face on 1 cut of the crystal, with the inside held, and then 25 whole films. It also relaxed 2 starts made from the forms that like films take at another thickness or strain, in a smaller cell or in a like compound. With steps from PET-MAD, r²SCAN+rVV10 relaxed 1 structure. No larger cell was searched, and no other phase unless this film or a like one fell into it. Its cations were cut only as they can be in the face's smallest cell. Every atom was free, with no symmetry. The other functionals' values are single points on that structure and on its crystal's. By our own marks, a film keeps its phase if at most a twentieth of its middle layers' bonds break, as few are new, and as vectors they lie within 0.28 Å of the crystal's on average. A bond that moves by over 1.2 Å counts as broken.", "known_errors": ["We have no measured energy for this sort of ending.", "The crystals' ionisation energies in HSE06, one-shot or self-consistent, against 9 from photoemission on oxides and GaN: 7% off on average (our mark is 10%), and 3 are too large in size; the changes between them are 71% off (mark 50%), and 24 of 27 go the right way. This missed our marks.", "A search with twice the effort, from another seed, found a lower form, by over 0.02 J/m², in 3 of 34 films with an ending or moved ions that keep their phase. The largest gain was 0.09 J/m², or 8% of their mean surface energy.", "The records give the forms so found, but a film with no such start may have missed as much.", "With hydrogen on the faces, the levels depend on which of several nearly tied arrangements is lowest. In 33 of our first 94 watered films with several forms, those within 0.1 eV of each other differed by over 0.5 eV in the vacuum's step, and by up to 1.9 eV, or 30% of an ionisation energy.", "In PBEsol, Quantum ESPRESSO's energies for each area differ from VASP's by 1.1% on average, in 82 of our bare films.", "On average over the 39 of our bare AlN films that had both, one-shot HSE06 differs from self-consistent HSE06 by 0.2% in the energy for each area, +0.12 eV (+1.9%) in the ionisation energy and +0.01 eV (+0.3%) in the gap."], "doubts": ["Some of these results are doubtful; see the notes after them."], "thickness_at_the_crystal's_density_nm": 1.49, "r²SCAN+rVV10_phase": "Of the 48 bonds that its middle has as cut, it has broken 0, and it has made 0 new. As vectors they lie 0.12 Å from the crystal's. The coordination there is 3.9. So it keeps its phase.", "energies": {"about": "The film's energy over that of its crystal and the gases, for the area of its two faces, so it's their mean. The cell takes up 2 HF, as free molecules at 0 K.", "excess_energy_J_per_m2": {"r²SCAN+rVV10": 0.943, "r²SCAN": 0.788, "PBEsol": 0.826, "LDA": 0.784, "one-shot HSE06": 0.783, "HSE06": 0.778, "spread_as_percent_of_the_main_value": 17}, "the_compound's_usual_phase": "wurtzite (P6₃mc)", "the_film's_energy_over_that_phase's_crystal_and_the_gases_meV_per_cation": {"r²SCAN+rVV10": 163.5, "r²SCAN": 136.6, "PBEsol": 143.2, "LDA": 135.8, "one-shot HSE06": 135.8, "HSE06": 134.8}, "energy_of_the_change_from_the_bare_film_eV": {"for": "each pair of charges", "r²SCAN+rVV10": -6.363, "r²SCAN": -6.329, "PBEsol": -5.794, "LDA": -6.088, "methods_agree_on_the_sign": "yes"}}, "r²SCAN+rVV10_stress": {"about": "The film's stress beyond its crystal's, as the mean of its two faces. It's positive where a face would shrink, and x is along the cell's first axis.", "excess_stress_N_per_m": {"xx": -4.95, "yy": -4.99, "xy": -0.1}}, "r²SCAN+rVV10_polarisation": {"the_crystal's_bound_charge_by_formal_charges": "2.84 e on each face of the cell (136 μC/cm²), positive on the top", "opposite_charge_of_the_moved_ions_e": 2, "cations'_mean_shift_against_the_anions_along_x_y_and_the_normal_A": {"in_the_crystal": [0.0, 0.0, 0.588], "in_the_film's_middle": [0.0, 0.0, 0.456]}, "about_that_shift": "The film's is the crystal's, plus the mean change in each middle cation's offset from the centre of the 5 anions that are its nearest in the unstrained crystal.", "that_shift_in_the_middle_along_the_crystal's_as_percent_of_it": 78}, "levels_eV": {"the_top's_vacuum_over_the_bottom's": {"r²SCAN+rVV10": 0.48, "r²SCAN": 0.48, "PBEsol": 0.75, "LDA": 0.71, "HSE06": 0.5}, "about_the_edges": "Against the vacuum beside each face. The film's own edges are its last filled and first empty levels, wherever in the film they lie. The crystal's edges are those of the bulk, placed by the mean potential at the middle layers' cations, so they leave out surface states and confinement.", "the_film's_own_edges": {"r²SCAN+rVV10": {"top": {"ionisation_energy": 5.57, "electron_affinity": 4.49}, "bottom": {"ionisation_energy": 5.06, "electron_affinity": 3.98}, "gap": 1.08}, "one-shot HSE06": {"top": {"ionisation_energy": 6.14, "electron_affinity": 4.29}, "bottom": {"ionisation_energy": 5.64, "electron_affinity": 3.78}, "gap": 1.86}, "HSE06": {"top": {"ionisation_energy": 6.06, "electron_affinity": 4.27}, "bottom": {"ionisation_energy": 5.56, "electron_affinity": 3.77}, "gap": 1.79}}, "the_crystal's_edges": {"r²SCAN+rVV10": {"top": {"ionisation_energy": 7.86, "electron_affinity": 2.94}, "bottom": {"ionisation_energy": 7.35, "electron_affinity": 2.44}, "gap": 4.91}, "one-shot HSE06": {"top": {"ionisation_energy": 8.42, "electron_affinity": 2.82}, "bottom": {"ionisation_energy": 7.91, "electron_affinity": 2.31}, "gap": 5.6}, "HSE06": {"top": {"ionisation_energy": 8.38, "electron_affinity": 2.74}, "bottom": {"ionisation_energy": 7.88, "electron_affinity": 2.24}, "gap": 5.64}}}, "r²SCAN+rVV10_structure": {"about": "Coordinations are Hoppe's effective ones, with their weighted bond lengths. An anion's charge is Bader's, with its hydrogens'. A face's anions are those down to 1.2 Å under its outer layer of cations.", "space_group_within_0.05_A": "P1", "its_cut_leaves_two_like_faces": false, "the_crystal": {"coordination": 4.0, "bond_A": 1.888, "bader_charge_e": 2.42, "anions": ["8 N on 4 cations at 1.89 Å, -2.42 e"]}, "layers_of_cations_from_the_top": {"coordination": [3.4, 3.9, 3.9, 3.9, 3.9, 3.8], "bond_A": [1.808, 1.869, 1.869, 1.87, 1.868, 1.858], "bader_charge_e": [2.42, 2.42, 2.42, 2.42, 2.42, 2.41]}, "spacings_between_them_A": [2.35, 2.436, 2.43, 2.435, 2.412], "their_changes_from_the_crystal's_percent": [-5.4, -2.0, -2.2, -2.0, -2.9], "each_face's_anions_and_any_foreign_ones_inside": {"top": ["2 F on 1 cation at 1.65 Å, -0.85 e", "4 N on 4 cations at 1.88 Å, -2.40 e"], "bottom": ["2 N on 3 cations at 1.79 Å, -2.36 e", "2 NH on 3 cations at 1.89 Å, -1.63 e"]}, "cell_A": [[6.203, 0.0, 0.0], [3.102, 5.372, 0.0], [0.0, 0.0, 29.5]], "fractional_positions": {"F": "0.1714 0.1647 0.7631; 0.1702 0.6660 0.7630", "Al": "0.1733 0.1640 0.7071; 0.1732 0.6642 0.7070; 0.6681 0.1666 0.6892; 0.6679 0.6668 0.6891; 0.3281 0.3366 0.6194; 0.3281 0.8366 0.6192; 0.8444 0.3285 0.6177; 0.8443 0.8286 0.6175; 0.6671 0.1677 0.5364; 0.6678 0.6662 0.5363; 0.1702 0.1662 0.5354; 0.1709 0.6646 0.5353; 0.8337 0.8355 0.4544; 0.3349 0.8349 0.4541; 0.8359 0.3312 0.4529; 0.3370 0.3306 0.4526; 0.1685 0.6662 0.3734; 0.6692 0.6659 0.3733; 0.1678 0.1678 0.3686; 0.6683 0.1675 0.3686; 0.3310 0.8419 0.2895; 0.8309 0.8420 0.2894; 0.3396 0.3248 0.2889; 0.8395 0.3248 0.2889", "N": "0.8423 0.3296 0.6848; 0.3318 0.3348 0.6847; 0.8423 0.8296 0.6847; 0.3316 0.8350 0.6846; 0.6684 0.6663 0.6049; 0.6682 0.1668 0.6049; 0.1716 0.1651 0.6009; 0.1719 0.6645 0.6008; 0.8342 0.8339 0.5213; 0.8346 0.3331 0.5207; 0.3367 0.8327 0.5201; 0.3372 0.3317 0.5195; 0.1675 0.6680 0.4390; 0.6687 0.6674 0.4388; 0.1688 0.1653 0.4373; 0.6700 0.1647 0.4371; 0.3322 0.3394 0.3564; 0.8321 0.3394 0.3562; 0.3384 0.8270 0.3553; 0.8384 0.8271 0.3551; 0.1682 0.1677 0.2775; 0.6680 0.1678 0.2774; 0.1688 0.6663 0.2717; 0.6687 0.6664 0.2716", "H": "0.1687 0.6673 0.2370; 0.6677 0.6678 0.2369"}}, "notes_on_the_results": {"doubts": ["By formal charges, the crystal's polarisation and any moved ions leave over 11 μC/cm² on each face. So its energy and stress include those of the field and the changed polarisation throughout it, and aren't its faces' own.", "The bare film that its change counts from is only metastable, 0.69 J/m² over one that has left the phase, in r²SCAN+rVV10."]}, "run_times": ["a crystal's r²SCAN+rVV10 relaxation in VASP, with steps from PET-MAD, 4 runs (2 to 4 atoms): 84 to 162 s each on 8 vCPUs (AMD EPYC).", "a search of the faces with the learned potential PET-MAD, 5 runs (12 to 52 atoms): 203 to 740 s each on 16 vCPUs (AMD EPYC, Intel Xeon).", "a film's r²SCAN+rVV10 relaxation in VASP, with steps from PET-MAD (52 atoms): 802 s on 16 vCPUs (AMD EPYC).", "relaxations with the learned potential PET-MAD, 2 runs (52 atoms): 32 to 39 s each on 8 vCPUs (AMD EPYC, Intel Xeon).", "a film's single points in VASP, in r²SCAN+rVV10, r²SCAN, PBEsol and the LDA, with Bader's charges by critic2 (52 atoms): 652 s on 16 vCPUs (Intel Xeon).", "a film's one-shot HSE06 single point in VASP, after one in r²SCAN+rVV10 (52 atoms): 352 s on 16 vCPUs (Intel Xeon).", "a film's HSE06 single point in VASP, after one in r²SCAN+rVV10 (52 atoms): 1,253 s on 32 vCPUs (AMD EPYC).", "a crystal's single points in VASP, in r²SCAN+rVV10, r²SCAN, PBEsol and the LDA, with Bader's charges by critic2, 3 runs (4 to 16 atoms): 78 to 229 s each on 8 vCPUs (AMD EPYC).", "a crystal's one-shot HSE06 single point in VASP, after one in r²SCAN+rVV10, 2 runs (4 to 16 atoms): 73 to 93 s each on 8 vCPUs (AMD EPYC).", "a crystal's HSE06 single point in VASP, after one in r²SCAN+rVV10 (16 atoms): 180 s on 32 vCPUs (AMD EPYC).", "a crystal's HSE06 single point in VASP, after one in r²SCAN+rVV10 (4 atoms): 232 s on 16 vCPUs (AMD EPYC).", "a film's r²SCAN+rVV10 relaxation in VASP, with steps from PET-MAD, 2 runs (12 atoms): 295 to 1,958 s each on 8 vCPUs (AMD EPYC).", "a film's single points in VASP, in r²SCAN+rVV10, r²SCAN, PBEsol and the LDA, with Bader's charges by critic2 (12 atoms): 979 s on 8 vCPUs (AMD EPYC).", "a film's r²SCAN+rVV10 single point in VASP, as a triplet (12 atoms): 852 s on 8 vCPUs (AMD EPYC).", "a crystal's r²SCAN+rVV10 relaxation in VASP, with steps from PET-MAD (8 atoms): 309 s on 16 vCPUs (AMD EPYC).", "a molecule's r²SCAN+rVV10 relaxation in VASP, and its single points in the other functionals (2 atoms): 496 s on 16 vCPUs (AMD EPYC)."]}